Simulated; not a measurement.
{"material": "amorphous SiO₂/largely crystalline HfO₂ with an oxide layer of 50% Nb and 50% Ti", "family": "dipole layers between amorphous silica and largely crystalline hafnia", "design": {"dopant": "Nb", "codopant": "Ti", "share": 50}, "added_cations_1e14_per_cm2": {"Nb": 3.63, "Ti": 3.63}, "method": "Learned potentials made this structure. NEP89 quenched the two films, and PET-MAD relaxed them, and then, with every mass set to 25 u, melted the middle of the stack at 5000 K, held it at 3200 K for 4.5 ps, cooled it to 1400 K in 9 ps and then to 100 K, and relaxed it. r²SCAN at 500 eV (PAW, Γ point, dipole correction) then relaxed it for up to 12 steps, towards 0.12 eV/Å. Atoms tagged 0 stayed where the potentials put them, and those tagged 2 moved as one body. The undoped stacks' and crystalline oxides' values were calculated beforehand in the DFT code, with the same PAW files. A threshold shift is the vacuum step of a blank, which is the same stack with a layer of HfO₂, less this stack's.", "check_against_measurements": "This method missed its check: for six elements, differences between mean shifts were 0.32 V off, where 0.25 was allowed and predicting no change gives 0.44. That supports a large change's direction, and not its size. The other quantities are unchecked. No measured shift was compared for Nb. Measured with Ti alone, in other stacks: about +0.25 V for 1 nm of its oxide (Maeng et al., Applied Physics Letters 96, 082905, 2010).", "limits": "There is no silicon channel, gate metal or fixed charge, and the layer was put at the interface by hand. The potentials have no explicit long-range electrostatics. PET-MAD's energies favour large dipoles more than r²SCAN's do, so it probably exaggerates differences between layers. The slab's free faces can set its gap. The melt's height is fixed by an assumed volume for each oxide, which the added thickness mostly repeats.", "note": "This is one small glass. Its step scatters from glass to glass by 0.6 to 1.2 V, depending on the layer, so only the mean of many is a prediction. A state's shares are as the DFT code divides it among the atoms, and another division would give other shares.", "zero_of_the_shifts": "The blank only adds HfO₂ to HfO₂, which should shift nothing, yet its vacuum step lies 0.26 ± 0.05 V from that of the stack with no layer, for an unknown cause. So the zero of these shifts is unsure by about that much, and those from the blank were mostly more negative than the measured ones. This layer's mean shift is negative from the blank and positive from the stack with no layer, so the calculation doesn't show which way it moves a threshold.", "threshold_shift_of_all_cells_V": {"mean": -0.101, "standard_error": 0.06, "cells": 127, "mean_from_the_stack_with_no_layer": 0.162}, "r2SCAN": {"vacuum_step_hafnia_less_silica_eV": -0.223, "slab_gap_eV": 2.456, "highest_filled_state_shares": {"Si": 0.0, "O": 0.95, "Hf": 0.05, "Ti": 0.0, "Nb": 0.0}, "lowest_empty_state_shares": {"Si": 0.03, "O": 0.34, "Hf": 0.01, "Ti": 0.0, "Nb": 0.62}, "threshold_shift_V": -1.799, "largest_force_left_eV_per_angstrom": 0.104, "dopants": {"Nb": {"effective_coordination_number": 4.29, "oxygen_bond_angstrom": 1.89, "share_of_its_oxygens_on_Si": 0.33, "share_of_its_oxygens_on_Hf": 0.5}, "Ti": {"effective_coordination_number": 5.01, "oxygen_bond_angstrom": 1.917, "share_of_its_oxygens_on_Si": 0.12, "share_of_its_oxygens_on_Hf": 0.76}}, "Si_O_Si_bridges": 43, "oxygens_on_one_Si": 10, "O_O_bonds": 0}, "structure_from_the_learned_potentials": {"cell_angstrom": [10.5, 10.5, 29.0], "elements": "Si O O Si O O Si O O O O O O O O O O O Si Si O Si O O O O Si Si O O Si O O Si Si O Si O Si Si O O O O Si Si O O O O O O O Si Si O O O Si Si Si O O Si O O O Si O O O Si O Hf Hf O Hf O O O Hf O O Hf O O O O O O Hf Hf Hf O O O O Hf O Hf Hf O O Hf Hf O O Hf O Hf Hf O Hf O Hf O Hf O O O O O Hf O O Hf O O O Hf O O O O O O O O O O O Hf O Hf O Ti O O O Ti Nb Ti O O Nb O O O O O Ti Nb O O O O O Nb O O", "tags": "11011001011100100110111101100100010001010000011110010010001101101000101011122212211221222112121122221112122112222112111122112212112121122122111211111111111111111111111111", "positions_angstrom": [[3.326, 8.047, 13.2], [3.572, 6.825, 9.55], [6.627, 9.704, 5.265], [8.739, 10.098, 10.988], [6.747, 8.32, 15.194], [6.718, 4.893, 7.458], [4.509, 2.993, 8.172], [5.877, 2.938, 9.035], [7.6, 8.615, 7.556], [8.159, 3.592, 12.278], [3.651, 1.771, 12.615], [3.966, 9.587, 9.621], [5.556, 5.339, 5.121], [1.045, 4.351, 5.782], [5.522, 0.451, 15.229], [8.348, 3.036, 8.122], [1.243, 9.675, 5.396], [7.516, 4.728, 9.999], [8.692, 4.472, 11.057], [0.204, 8.68, 6.172], [3.772, 8.3, 11.681], [7.875, 2.073, 12.764], [1.158, 1.183, 12.829], [9.401, 7.817, 9.426], [4.457, 6.346, 7.241], [8.331, 0.986, 11.656], [3.206, 8.263, 10.19], [7.862, 9.688, 6.341], [9.864, 2.401, 6.085], [1.308, 5.002, 10.479], [4.021, 10.445, 8.281], [7.293, 3.114, 5.673], [2.915, 6.08, 5.148], [0.885, 3.542, 9.753], [3.371, 5.82, 8.304], [4.822, 3.277, 6.592], [7.117, 3.914, 8.702], [7.693, 9.865, 9.767], [1.555, 5.878, 6.038], [6.132, 7.131, 14.335], [3.652, 4.265, 8.721], [3.831, 10.454, 5.161], [1.917, 5.953, 7.619], [3.85, 1.557, 8.371], [6.113, 4.17, 6.12], [2.171, 2.243, 12.147], [7.105, 7.403, 10.238], [9.063, 6.003, 11.584], [2.724, 9.395, 13.816], [1.891, 1.73, 6.014], [5.171, 9.845, 7.3], [1.797, 2.443, 10.568], [8.015, 0.734, 6.83], [0.844, 2.901, 6.518], [7.925, 7.28, 11.682], [9.223, 9.119, 5.663], [2.683, 10.059, 7.446], [0.941, 3.118, 8.132], [0.19, 8.826, 9.375], [7.866, 8.372, 9.137], [2.395, 0.167, 5.959], [9.852, 3.581, 10.342], [8.635, 8.745, 11.953], [8.362, 2.306, 6.651], [1.584, 8.365, 10.047], [4.749, 7.971, 5.242], [0.517, 7.113, 5.78], [4.431, 6.442, 5.627], [6.938, 6.917, 12.908], [0.293, 8.938, 7.779], [10.219, 10.122, 10.269], [5.069, 9.499, 5.7], [7.74, 0.29, 20.107], [9.04, 0.213, 18.612], [6.583, 9.759, 16.575], [3.722, 9.099, 22.059], [4.839, 7.351, 22.348], [6.204, 0.348, 23.82], [5.018, 7.338, 20.153], [3.72, 5.604, 22.06], [4.837, 0.35, 22.346], [0.174, 5.539, 18.205], [7.253, 3.199, 15.865], [7.502, 9.093, 23.449], [3.722, 2.102, 22.058], [7.545, 7.323, 19.98], [8.972, 5.597, 22.06], [6.248, 2.094, 21.862], [8.646, 0.344, 23.871], [2.203, 6.812, 12.923], [6.296, 9.23, 19.676], [2.254, 9.098, 23.453], [1.398, 5.63, 19.819], [3.398, 3.852, 23.872], [10.362, 7.279, 20.177], [7.576, 3.77, 19.915], [8.646, 3.842, 23.87], [4.836, 3.852, 22.346], [8.651, 7.346, 23.877], [7.499, 2.093, 23.446], [6.425, 1.908, 19.583], [8.445, 0.175, 16.474], [9.575, 3.9, 16.521], [2.251, 2.1, 23.448], [0.295, 5.386, 15.973], [0.955, 3.85, 23.822], [8.973, 9.093, 22.059], [1.415, 9.158, 19.773], [0.033, 5.315, 13.887], [10.09, 7.345, 22.351], [10.086, 3.845, 22.347], [1.002, 9.088, 21.869], [7.502, 5.594, 23.449], [2.455, 0.286, 19.771], [9.202, 3.884, 18.624], [3.403, 7.352, 23.879], [1.506, 2.011, 19.772], [8.318, 2.092, 18.195], [8.038, 5.552, 18.204], [2.942, 2.486, 18.114], [6.25, 9.092, 21.865], [6.21, 7.346, 23.822], [9.029, 2.006, 15.933], [2.485, 7.414, 20.026], [6.205, 3.848, 23.82], [2.251, 5.6, 23.452], [2.466, 3.86, 20.093], [0.998, 2.094, 21.864], [1.806, 4.045, 16.087], [9.072, 7.285, 18.6], [6.249, 5.595, 21.864], [2.924, 5.629, 18.377], [0.999, 5.594, 21.866], [10.419, 3.843, 20.208], [0.403, 2.059, 18.041], [3.397, 0.351, 23.87], [8.971, 2.093, 22.056], [6.167, 5.775, 15.246], [0.96, 7.345, 23.827], [0.956, 0.35, 23.821], [5.159, 0.365, 20.308], [6.562, 5.554, 19.743], [1.768, 6.838, 15.775], [10.087, 0.344, 22.347], [2.014, 3.78, 12.792], [3.89, 4.021, 18.781], [2.932, 1.336, 15.29], [10.473, 9.09, 18.245], [4.556, 7.417, 14.005], [3.948, 7.293, 18.616], [5.91, 4.231, 16.373], [1.812, 2.385, 16.606], [2.457, 8.533, 17.844], [0.658, 9.545, 15.305], [4.769, 1.787, 14.239], [5.463, 3.088, 17.899], [0.485, 1.551, 15.5], [10.424, 0.371, 20.156], [7.896, 8.964, 18.199], [9.845, 7.222, 16.544], [1.63, 0.356, 14.398], [0.999, 8.293, 16.58], [6.286, 2.018, 13.115], [5.272, 5.575, 18.083], [8.738, 1.773, 14.047], [6.212, 0.44, 18.126], [4.651, 3.421, 15.172], [1.162, 5.384, 12.435], [5.052, 3.887, 20.22], [5.234, 8.518, 17.916]]}, "structure_after_r2SCAN": {"cell_angstrom": [10.5, 10.5, 29.0], "elements": "Si O O Si O O Si O O O O O O O O O O O Si Si O Si O O O O Si Si O O Si O O Si Si O Si O Si Si O O O O Si Si O O O O O O O Si Si O O O Si Si Si O O Si O O O Si O O O Si O Hf Hf O Hf O O O Hf O O Hf O O O O O O Hf Hf Hf O O O O Hf O Hf Hf O O Hf Hf O O Hf O Hf Hf O Hf O Hf O Hf O O O O O Hf O O Hf O O O Hf O O O O O O O O O O O Hf O Hf O Ti O O O Ti Nb Ti O O Nb O O O O O Ti Nb O O O O O Nb O O", "tags": "11011001011100100110111101100100010001010000011110010010001101101000101011122212211221222112121122221112122112222112111122112212112121122122111211111111111111111111111111", "positions_angstrom": [[3.378, 7.892, 13.167], [3.587, 6.815, 9.544], [6.627, 9.704, 5.265], [8.738, 10.067, 10.968], [6.832, 8.099, 15.117], [6.718, 4.893, 7.458], [4.509, 2.993, 8.172], [5.876, 2.943, 9.032], [7.6, 8.615, 7.556], [8.14, 3.558, 12.284], [3.652, 1.554, 12.507], [3.962, 9.582, 9.615], [5.556, 5.339, 5.121], [1.045, 4.351, 5.782], [5.581, 0.246, 15.084], [8.348, 3.036, 8.122], [1.243, 9.675, 5.396], [7.555, 4.698, 9.997], [8.709, 4.436, 11.079], [0.204, 8.68, 6.172], [3.82, 8.251, 11.666], [7.855, 2.016, 12.705], [1.148, 1.013, 12.719], [9.423, 7.774, 9.402], [4.457, 6.346, 7.241], [8.34, 0.991, 11.55], [3.226, 8.248, 10.19], [7.862, 9.688, 6.341], [9.864, 2.401, 6.085], [1.382, 4.918, 10.434], [4.021, 10.445, 8.281], [7.293, 3.114, 5.673], [2.915, 6.08, 5.148], [0.902, 3.477, 9.752], [3.371, 5.82, 8.304], [4.822, 3.277, 6.592], [7.117, 3.914, 8.702], [7.702, 9.82, 9.745], [1.555, 5.878, 6.038], [6.174, 6.94, 14.256], [3.652, 4.265, 8.721], [3.831, 10.454, 5.161], [1.917, 5.953, 7.619], [3.85, 1.557, 8.371], [6.113, 4.17, 6.12], [2.181, 2.071, 12.066], [7.122, 7.349, 10.185], [9.086, 5.974, 11.556], [2.767, 9.218, 13.81], [1.891, 1.73, 6.014], [5.171, 9.845, 7.3], [1.795, 2.318, 10.495], [8.015, 0.734, 6.83], [0.844, 2.901, 6.518], [7.937, 7.227, 11.633], [9.223, 9.119, 5.663], [2.683, 10.059, 7.446], [0.941, 3.118, 8.132], [0.206, 8.79, 9.373], [7.886, 8.334, 9.12], [2.395, 0.167, 5.959], [9.89, 3.544, 10.4], [8.606, 8.71, 11.924], [8.362, 2.306, 6.651], [1.603, 8.338, 10.04], [4.749, 7.971, 5.242], [0.517, 7.113, 5.78], [4.431, 6.442, 5.627], [6.928, 6.794, 12.803], [0.293, 8.938, 7.779], [10.221, 10.073, 10.263], [5.069, 9.499, 5.7], [7.83, 0.077, 19.97], [9.132, 0.0, 18.489], [6.666, 9.571, 16.457], [3.829, 8.871, 21.93], [4.946, 7.122, 22.219], [6.311, 0.12, 23.691], [5.123, 7.092, 20.016], [3.827, 5.376, 21.93], [4.944, 0.121, 22.216], [0.269, 5.317, 18.089], [7.324, 3.036, 15.79], [7.61, 8.865, 23.319], [3.829, 1.874, 21.928], [7.649, 7.113, 19.87], [9.079, 5.368, 21.93], [6.355, 1.866, 21.732], [8.754, 0.115, 23.741], [2.28, 6.66, 12.862], [6.389, 9.009, 19.555], [2.361, 8.87, 23.323], [1.499, 5.417, 19.7], [3.505, 3.623, 23.742], [10.477, 7.061, 20.045], [7.662, 3.551, 19.783], [8.754, 3.614, 23.74], [4.943, 3.624, 22.216], [8.758, 7.117, 23.747], [7.606, 1.865, 23.317], [6.507, 1.685, 19.45], [8.518, -0.036, 16.346], [9.66, 3.694, 16.412], [2.358, 1.872, 23.318], [0.365, 5.194, 15.901], [1.062, 3.622, 23.692], [9.08, 8.865, 21.93], [1.506, 8.944, 19.653], [0.08, 5.146, 13.799], [10.198, 7.117, 22.222], [10.194, 3.617, 22.217], [1.109, 8.86, 21.739], [7.609, 5.366, 23.319], [2.549, 0.067, 19.665], [9.283, 3.672, 18.514], [3.51, 7.124, 23.749], [1.591, 1.783, 19.656], [8.407, 1.878, 18.065], [8.134, 5.35, 18.102], [3.009, 2.264, 17.99], [6.357, 8.863, 21.735], [6.317, 7.117, 23.693], [9.079, 1.81, 15.84], [2.597, 7.207, 19.905], [6.312, 3.62, 23.691], [2.358, 5.372, 23.322], [2.564, 3.64, 19.973], [1.105, 1.865, 21.734], [1.881, 3.854, 15.992], [9.155, 7.085, 18.496], [6.356, 5.367, 21.734], [3.02, 5.414, 18.258], [1.106, 5.366, 21.737], [10.523, 3.613, 20.073], [0.483, 1.81, 17.916], [3.504, 0.123, 23.741], [9.078, 1.864, 21.927], [6.219, 5.55, 15.095], [1.067, 7.116, 23.698], [1.063, 0.122, 23.692], [5.256, 0.142, 20.17], [6.653, 5.344, 19.617], [1.819, 6.652, 15.646], [10.194, 0.116, 22.217], [2.067, 3.602, 12.731], [3.968, 3.799, 18.665], [2.963, 1.139, 15.18], [10.551, 8.882, 18.123], [4.598, 7.245, 13.966], [4.022, 7.092, 18.493], [5.958, 4.04, 16.263], [1.874, 2.19, 16.502], [2.512, 8.323, 17.709], [0.642, 9.373, 15.19], [4.782, 1.579, 14.133], [5.517, 2.867, 17.769], [0.528, 1.382, 15.374], [10.52, 0.152, 20.028], [7.971, 8.756, 18.076], [9.911, 7.015, 16.442], [1.631, 0.183, 14.297], [1.048, 8.113, 16.449], [6.264, 1.911, 12.991], [5.378, 5.348, 17.932], [8.714, 1.626, 13.967], [6.287, 0.245, 17.989], [4.689, 3.198, 15.069], [1.244, 5.224, 12.395], [5.148, 3.685, 20.088], [5.306, 8.317, 17.807]]}, "run_times": ["melt and quench of 2 cells with the learned potential PET-MAD, 64 runs (170 atoms): 3,146 to 6,176 s each on 4 vCPUs (AMD EPYC, Intel Xeon).", "r²SCAN relaxation, 128 runs (170 atoms): 121 to 944 s each on 16 vCPUs (AMD EPYC, Intel Xeon).", "HSE06 single point, 4 runs (170 atoms): 525 to 1,645 s each on 16 vCPUs (AMD EPYC, Intel Xeon)."]}